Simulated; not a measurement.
{"formula": "Ba2CaAl2Sb4", "space_group": "C2/m", "property": "spin–orbit splittings at the band edges", "method": {"name": "r²SCAN with spin–orbit coupling", "program": "dft", "known_error": "In our tests on 11 semiconductors with no atom heavier than tellurium, r²SCAN's split-off energies were typically 5% under the measured ones (in Carrier and Wei, arXiv:cond-mat/0403409), while its gaps are usually too narrow, and its spin splittings have had only one test against measurement (Sakano et al., arXiv:1205.3005)."}, "notes": ["The bands, and so the gap, were made self-consistent with spin–orbit coupling, with no atom moved.", "The crystal has an inversion, which with time reversal keeps every level twofold, so no band's spins are split.", "Coordinates of k are in the reciprocal axes of the conventional cell."], "caution": "The crystal's structure or ground state is in some doubt; see the notes after the results.", "values": {"r²SCAN_gap_without_the_coupling_eV": 0.16, "r²SCAN_gap_with_the_coupling_eV": 0.14, "valence_top_at": "near k = (0.99, 0.1, 0)", "conduction_bottom_at": "zone-boundary point k = (1, 0, 0)", "valence_spin_splitting_meV": 0, "valence_spin_splitting_coefficient_α_eV_Å": 0, "conduction_spin_splitting_meV": 0, "conduction_spin_splitting_coefficient_α_eV_Å": 0}, "structure": {"cell": {"a": 16.791, "b": 4.419, "c": 8.254, "beta": 109.37}, "sites": [["Ba", "4i", 0.1247, 0, 0.5513], ["Ca", "2a", 0, 0, 0], ["Al", "4i", 0.3312, 0, 0.0232], ["Sb", "4i", 0.2098, 0, 0.189], ["Sb", "4i", 0.4807, 0, 0.2566]], "relaxed_in": "r²SCAN+rVV10", "starting_structure": "a calculated one from the Alexandria database"}, "ground_state": {"method": "r²SCAN+rVV10", "program": "dft", "energy_above_hull_meV_per_atom": 3, "magnetic_order": "none"}, "notes_on_the_results": {"notes": ["Without the coupling, neither edge is a threefold level that lies clear of the other bands, so no split-off energy is given.", "The remaining notes are on the crystal's structure and ground state.", "In r²SCAN+rVV10, a gap as narrow as this crystal's is often half the real one, or less."]}, "run_times": {"this_property": ["r²SCAN single point, 2 runs (9 atoms): 8 s (36 k-points) and 19 s (144 k-points) on 4 vCPUs (AMD EPYC).", "r²SCAN single point with band energies (9 atoms, 80 k-points, bands at 142 k-points): 18 s on 16 vCPUs (AMD EPYC).", "r²SCAN single point with band energies, 2 runs (9 atoms, 80 k-points): 12 s (bands at 15 k-points) and 15 s (bands at 31 k-points) on 4 vCPUs (AMD EPYC).", "r²SCAN+SOC single point with band energies (9 atoms, 60 k-points, with a search for the band edges over many further k-points): 14 s on 16 vCPUs (AMD EPYC).", "Together these used 12 vCPU-minutes."]}}